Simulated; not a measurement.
{"formula": "Pb2CdO2BrCl", "space_group": "Cm", "property": "relaxed structure and formation energy", "method": {"name": "r²SCAN+rVV10", "program": "dft", "known_error": "On layered crystals in our tests, it missed measured formation enthalpies by 0.08 eV per atom and volumes by 1.9% on average. Its competing phases and elements may have used any of our builds. Put on one zero, their energies agreed within 0.13 meV per atom in nine of ten, but about one magnetic run in fifty ended in another state."}, "notes": ["A learned potential took the relaxation's first steps, and DFT finished it. No distortion of lower symmetry was looked for, except any that an order of spins or orbitals brings, so the crystal may be unstable against one.", "The values with spin–orbit coupling rest on a further run, with no atom moved. All the others leave it out. In our tests on four compounds of Pb, formation energies lay 0.12 eV per atom below measured enthalpies on average without the coupling, and 0.03 below with it.", "The hull is built from a list of measured and predicted phases of these elements, in the same method. Most of those were relaxed by a learned potential and then loosely by DFT, which in a few left the potential's cell as it was.", "Without spin–orbit coupling, which lowers free atoms of Tl, Pb, Bi and Po, the cohesive energy is too high.", "A label such as Pb1 counts that element's sites, in the structure's order.", "Our list of phases has no other structure of this formula, so none was compared.", "The gap in r²SCAN+rVV10 is typically 20 to 30% too narrow, by our tests.", "With spin–orbit coupling a gap in r²SCAN+rVV10 is usually too narrow, so it needn't be nearer the real one than the gap without."], "structure": {"cell": {"a": 12.331, "b": 3.843, "c": 7.852, "beta": 123.59}, "sites": [["Pb", "2a", 0, 0, 0], ["Pb", "2a", 0.3681, 0, 0.53], ["Cd", "2a", 0.1816, 0, 0.7551], ["O", "2a", 0.3782, 0, 0.8304], ["O", "2a", 0.9896, 0, 0.6967], ["Br", "2a", 0.7569, 0, 0.0743], ["Cl", "2a", 0.617, 0, 0.4683]], "relaxed_in": "r²SCAN+rVV10", "before_relaxation": {"source": "a calculated one from the Open Quantum Materials Database", "space_group": "Cm", "cell": {"a": 12.465, "b": 3.895, "c": 7.841, "beta": 121.67}, "sites": [["Pb", "2a", 0, 0, 0], ["Pb", "2a", 0.3791, 0, 0.5341], ["Cd", "2a", 0.1877, 0, 0.7587], ["O", "2a", 0.3824, 0, 0.8332], ["O", "2a", 0.9962, 0, 0.6989], ["Br", "2a", 0.753, 0, 0.0748], ["Cl", "2a", 0.6306, 0, 0.4754]]}}, "values": {"formation_energy_eV_per_atom": -1.35, "energy_above_hull_meV_per_atom": 2, "cohesive_energy_eV_per_atom": 3.64, "band_gap_eV": 2.61, "gap_is_direct": false, "least_direct_gap_eV": 2.81, "density_g_per_cm3": 7.22, "volume_Å3_per_atom": 22.14, "magnetic_order": "none", "formation_energy_with_spin_orbit_eV_per_atom": -1.273, "band_gap_with_spin_orbit_eV": 2.46, "least_direct_gap_with_spin_orbit_eV": 2.62, "dimensions_of_bonding": 2, "is_polar": true, "nearest_neighbours_Å": {"Cd–O": 2.15, "Pb–O": 2.29, "Cd–Cl": 2.72, "Cd–Br": 2.87}, "neighbours": {"Pb1": "3 O (1 at 2.31 and 2 at 2.35 Å) and 3 Br (1 at 3.36 and 2 at 3.47 Å)", "Pb2": "3 O (1 at 2.29 and 2 at 2.34 Å) and 3 Cl (1 at 3.36 and 2 at 3.44 Å)", "Cd": "2 O at 2.15 Å (177° apart), 2 Cl at 2.72 Å and 2 Br at 2.87 Å [CdO₂Cl₂Br₂ octahedron, angles 84 to 93°]", "O1 and O2": "1 Cd at 2.15 Å and 3 Pb at 2.29 to 2.35 Å", "Br": "2 Cd at 2.87 Å (84° apart) and 3 Pb (1 at 3.36 and 2 at 3.47 Å)", "Cl": "2 Cd at 2.72 Å (90° apart) and 3 Pb (1 at 3.36 and 2 at 3.44 Å)"}, "shortest_distances_of_other_pairs_Å": {"Pb–Cd": 3.59, "Pb–Pb": 3.65, "Cd–Cd": 3.84}, "lowest_mixture_of_other_formulas": [{"formula": "Pb2CdO2Br2", "space_group": "C2/m", "share_of_atoms": 0.5, "formation_energy_eV_per_atom": -1.27, "structure_is_from": "OQMD"}, {"formula": "Pb2CdO2Cl2", "space_group": "C2/m", "share_of_atoms": 0.5, "formation_energy_eV_per_atom": -1.434, "structure_is_from": "the Materials Project"}], "energy_above_that_mixture_meV_per_atom": 2}, "notes_on_the_results": {"notes": ["Through its 3 O and 3 Br, Pb1 shares a face with 1 Cd, edges with 4 Pb and 2 Cd, and corners with 4 Pb (Pb–Br–Pb 142°) and 2 Cd. Through its 3 O and 3 Cl, Pb2 shares a face with 1 Cd, edges with 4 Pb and 2 Cd, and corners with 4 Pb (Pb–Cl–Pb 143°) and 2 Cd. Through its 2 O, 2 Br and 2 Cl, Cd shares faces with 2 Pb, edges with 4 Pb and 2 Cd, and corners with 4 Pb.", "The strongest bonds, judged by their lengths, form layers, and the shortest contact between those is Pb–Br at 3.60 Å.", "The formation energy is relative to fcc Pb, hcp Cd, O₂ molecules, solid Br₂ and Cl₂ molecules.", "No moments survive from a start with parallel spins.", "The band gap is indirect, from the zone-boundary point k = (1, 0, 0) to a point near k = (1.06, 0, −0.38). The least direct gap lies at a point near k = (1.05, 0, −0.29). Here k is in the reciprocal axes of the conventional cell."]}, "run_times": {"relaxation_and_ground_state": ["The learned potential PET-MAD, first guess at the structure, which DFT may not use (7 atoms): 11 s on 4 vCPUs (Intel Xeon).", "r²SCAN+rVV10 single point, 2 runs (7 atoms): 8 s (45 k-points) and 34 s (60 k-points, spin-polarised) on 4 vCPUs (Intel Xeon).", "r²SCAN+rVV10 relaxation (7 atoms, 60 k-points, 8 steps): 22 s on 4 vCPUs (Intel Xeon).", "r²SCAN+rVV10 relaxation (7 atoms, 240 k-points, 2 steps): 6 s on 16 vCPUs (AMD EPYC).", "r²SCAN+rVV10 single point with band energies, 2 runs (7 atoms, 60 k-points): 25 s (bands at 18 k-points) and 37 s (bands at 112 k-points) on 4 vCPUs (Intel Xeon).", "r²SCAN+rVV10+SOC single point with band energies, 2 runs (7 atoms, 45 k-points): 5 s (bands at 14 k-points) and 11 s (with a search for the band edges over many further k-points) on 16 vCPUs.", "Together these used 15 vCPU-minutes."]}}